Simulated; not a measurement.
{"formula": "Ti8MnCu3", "space_group": "P4/mmm", "property": "magnetic ground state among collinear orders", "method": {"name": "r²SCAN", "program": "dft", "known_error": "On metals of V to Ni other than oxides and halides in our tests, it told rightly whether a magnet has a net moment or is an antiferromagnet in 82 of 96, made strong magnets' net moments 14% too large on average, and gave moments to 13 of 22 that have no magnetic order. Its competing phases and elements may have used any of our builds. Put on one zero, their energies agreed within 0.13 meV per atom in nine of ten, but about one magnetic run in fifty ended in another state."}, "notes": ["The moments are spins alone, and a site's is that within a sphere whose radius is about 0.4 of its atom's shortest bond.", "A label such as Ti1 counts that element's sites, in the structure's order.", "Moments that are too large can reverse the polarisation's sign, as they do in iron.", "In our tests r²SCAN made most magnetic metals' net moments too large, a few by over half. A weak moment can be several times too large, and even a large one may not be real."], "caution": "Some of these results are doubtful; see the notes after them.", "structure": {"cell": {"a": 2.909, "c": 21.93}, "sites": [["Ti", "2g", 0, 0, 0.1761], ["Ti", "2g", 0, 0, 0.3341], ["Ti", "2h", 0.5, 0.5, 0.0858], ["Ti", "2h", 0.5, 0.5, 0.4209], ["Mn", "1a", 0, 0, 0], ["Cu", "1b", 0, 0, 0.5], ["Cu", "2h", 0.5, 0.5, 0.2552]], "relaxed_in": "r²SCAN", "starting_structure": "a calculated one, made by putting other elements into a structure from the Materials Project or the Crystallography Open Database and relaxing it with the learned potential PET-OMat"}, "values": {"magnetic_order": "ferrimagnetic", "kind_of_order_is_decided_in_this_method": false, "net_moment_μB_per_formula_unit": 3.03, "magnetisation_T": 0.19, "site_moments_μB": {"Ti1": 0.31, "Ti3": -0.51, "Mn": 3.5}, "spin_polarisation_at_fermi_level_percent": -27, "list_of_orders": [{"order": "parallel spins on Mn with Ti3 opposed", "energy_meV_per_magnetic_atom": 0}, {"order": "spins opposed in none of the Mn–Mn pairs at 2.91 Å and all at 21.93 Å", "energy_meV_per_magnetic_atom": 1.0}, {"order": "spins opposed in half of the Mn–Mn pairs at 2.91 Å and all at 21.93 Å", "energy_meV_per_magnetic_atom": 175}, {"order": "spins opposed in all of the Mn–Mn pairs at 2.91 Å and none at 21.93 Å", "energy_meV_per_magnetic_atom": 193}]}, "ground_state": {"method": "r²SCAN", "program": "dft", "energy_above_hull_meV_per_atom": 20}, "notes_on_the_results": {"notes": ["By their coarse meshes of k-points, the list's energies can be several meV off.", "The polarisation is averaged over about 0.1 eV, and is negative since it favours the minority spin.", "The magnetic order is undecided, since the lowest states are too close to rank with confidence. One of them has opposed spins and no net moment, and the values are for another.", "This is the lowest state found from 18 collinear starts. The list's distances and energies, per Mn, are from rougher runs with fewer k-points, on one structure close to the final one. With the two compared states relaxed and with the full k-points, the best other state whose large spins aren't parallel lies 1.4 meV per Mn higher."]}}